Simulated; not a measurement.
{"formula": "MgHfZr4", "space_group": "P2_1/m", "property": "electric field gradients and quadrupole couplings", "method": {"name": "r²SCAN", "program": "dft", "known_error": "In our tests on 74 crystals, none a known magnet or with a U, 83 quadrupole couplings lay typically 10% from the measured ones, but small ones can be far off, and in four salts with nearly degenerate d orbitals Fe's Mössbauer splittings were mostly 1.6 to 3 times too large."}, "notes": ["The gradients are for atoms at rest. Vzz is the tensor's principal value of largest size. A coupling is the size of eQVzz/h, for the isotope's tabulated quadrupole moment Q (Stone, IAEA, INDC(NDS)-0833, 2021). A site's number counts its element's sites in the structure's order.", "Spin–orbit coupling is left out, which can move the gradients at and beside Hf. In our tests it moved some heavy elements' by next to nothing, and Bi's in Bi₂Se₃ by over half.", "The gradients are those of the magnetic state, whose order, uneven filling of the orbitals or slight distortion can give a site a gradient or an asymmetry that the structure's symmetry forbids. Where it makes a site's atoms differ, the largest is given. An NQR line leaves out the hyperfine field of that order, which would split it.", "The remaining notes are on the crystal's structure and ground state.", "r²SCAN can give a metal moments that are too large, or that the real one lacks, and can choose the wrong order."], "caution": "Some of these results are doubtful; see the notes after them.", "structure": {"cell": {"a": 5.603, "b": 6.373, "c": 7.769, "beta": 90.23}, "sites": [["Mg", "2a", 0, 0, 0], ["Hf", "2e", 0.171, 0.25, 0.6646], ["Zr", "2e", 0.4985, 0.25, 0.0007], ["Zr", "2e", 0.8398, 0.25, 0.3379], ["Zr", "4f", 0.335, 0.5012, 0.3411]], "relaxed_in": "r²SCAN", "starting_structure": "a calculated one from the Alexandria database"}, "values": {"sites": {"Mg": {"Vzz_1e21_V_per_m2": 1.01, "asymmetry": 0.11, "Vzz_axis": "along b (towards a neighbouring Mg)", "isotope": "25Mg", "quadrupole_coupling_size_MHz": 4.85, "highest_NQR_line_MHz": 1.45}, "Hf": {"Vzz_1e21_V_per_m2": 8.67, "asymmetry": 0.8, "isotope": "177Hf", "quadrupole_coupling_size_MHz": 706, "highest_NQR_line_MHz": 141}, "Zr1": {"Vzz_1e21_V_per_m2": -3.72, "asymmetry": 0.83, "isotope": "91Zr", "quadrupole_coupling_size_MHz": 15.8, "highest_NQR_line_MHz": 4.31}, "Zr2": {"Vzz_1e21_V_per_m2": 2.97, "asymmetry": 0.48, "isotope": "91Zr", "quadrupole_coupling_size_MHz": 12.6, "highest_NQR_line_MHz": 3.64}, "Zr3": {"Vzz_1e21_V_per_m2": 2.66, "asymmetry": 0.02, "isotope": "91Zr", "quadrupole_coupling_size_MHz": 11.3, "highest_NQR_line_MHz": 3.39}}}, "ground_state": {"method": "r²SCAN", "program": "dft", "energy_above_hull_meV_per_atom": 115, "magnetic_order": "antiferromagnetic"}, "notes_on_the_results": {"notes": ["Among the atoms of Mg, Vzz lies along 2 different directions.", "At Hf, Zr1, Zr2 and Zr3, a coarser mesh of k-points may change the gradient by up to a quarter, or by 0.04 × 10²¹ V/m² where it is small.", "Where the asymmetry is near 1, Vzz's sign and axis say little."]}, "run_times": {"this_property": ["r²SCAN single point with electric field gradients, 2 runs (24 atoms, spin-polarised): 1.7 min (168 k-points) and 5.9 min (320 k-points) on 16 vCPUs."]}}